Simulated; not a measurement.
{"material": "amorphous La₀.₇Lu₀.₃O₁.₀₉N₀.₂₇ on 4H-SiC", "family": "amorphous insulators on GaN and silicon carbide", "design": {"channel": "4H-SiC", "host": "La", "guest": "Lu", "share": 0.3, "nitrogen": 0.2}, "what": "one cell of amorphous La₀.₇Lu₀.₃O₁.₀₉N₀.₂₇", "formula": "La28Lu12N10O45", "method": "Quenched from the melt with the learned potential PET-MAD, which also gave the vibrations, and relaxed with its cell in r²SCAN (our DFT code). The gap with vibrations is from one snapshot, so its difference from the gap at rest is noisy. A gap is at Γ. It passes over one filled level for every 20 anions, and up to as many empty ones that are spread over fewer than ten atoms. The optical permittivity is from r²SCAN in VASP.", "check_against_measurements": {"summary": "Barriers for holes were compared with 18 photoemission values from three groups, mostly of simple oxides on GaN. A change of insulator within one group's values was 0.63 eV off, against 1.03 eV for predicting no change, but among the metal oxides alone it was hardly better than predicting no change. Barriers for electrons failed the same check (1.6 eV off, no better than no change), and oxynitrides, the interface's own dipole and the other properties are unchecked.", "properties": {"barrier for holes": {"bar": "missed, with an error in a change of 0.63 eV, where 0.5 was allowed and predicting no change gives 1.03", "least_change_taken_as_resolved": "0.65 eV"}}, "failed": {"barrier for electrons": "an error in a change of 1.63 eV, against a bar of 0.50 and 1.60 for predicting no change"}}, "known_limit": "Against 12 measured cases on GaN and SiC, ten of this method's conduction edges were within about 0.8 eV, as often high as low. MgO's was about 3 eV too low, and that of an oxide of Al and Ti 1.5 eV too high. So a change in the barrier for electrons between insulators was no better than predicting none.", "caveats": ["By our own rule, a cell is partly crystallised if its cations' strongest Bragg peak is over half a perfect crystal's. Glassy ones have 0.15 to 0.4 of it, and some lie between.", "The hybrid's gaps of these glasses can miss those of real films by about 2 eV either way. Silica's is 9.9 eV against a measured 8.9 (Afanas'ev and Stesmans, 2000), and MgO's barriers on GaN are 2.3 eV for holes and 0.1 for electrons, against a measured 1.2 and 2.8 (Supardan and colleagues, 2019)."], "quench_ps": 13.8, "partly_crystallised": false, "density_g_cm3": 6.899, "optical_permittivity_zz": 4.605, "gap_ev": {"r2scan": 2.263, "hse06": 3.047, "dielectric_dependent_pbe0": 3.531, "dielectric_dependent_pbe0_with_vibrations": 3.352}, "cations": {"La": {"anions_around": 5.893, "median_bond_angstrom": 2.472}, "Lu": {"anions_around": 5.5, "median_bond_angstrom": 2.222}}, "largest_force_left_ev_angstrom": 0.091, "structure_from_learned_potential": {"lattice_angstrom": [[11.767, 0.0, 0.0], [0.0, 11.767, 0.0], [0.0, 0.0, 11.767]], "sites_fractional": [["Lu", 0.8687, 0.8431, 0.1954], ["La", 0.5443, 0.5514, 0.1697], ["O", 0.8878, 0.7098, 0.3161], ["N", 0.7412, 0.8162, 0.7846], ["La", 0.543, 0.521, 0.6591], ["O", 0.14, 0.9488, 0.0007], ["O", 0.3939, 0.5582, 0.5345], ["O", 0.1924, 0.3651, 0.7582], ["O", 0.884, 0.9484, 0.0358], ["Lu", 0.5589, 0.1461, 0.8837], ["O", 0.1902, 0.0823, 0.7563], ["N", 0.3704, 0.549, 0.266], ["O", 0.9862, 0.5, 0.0915], ["La", 0.5556, 0.9078, 0.1083], ["La", 0.3494, 0.929, 0.5389], ["La", 0.7293, 0.6712, 0.9282], ["O", 0.6222, 0.981, 0.9333], ["Lu", 0.7047, 0.419, 0.4193], ["O", 0.4959, 0.4172, 0.0269], ["O", 0.0335, 0.5829, 0.5731], ["La", 0.2127, 0.2278, 0.6098], ["La", 0.2205, 0.2564, 0.1196], ["La", 0.3935, 0.3946, 0.3924], ["Lu", 0.6498, 0.3998, 0.9499], ["O", 0.1631, 0.6811, 0.8291], ["Lu", 0.5219, 0.2479, 0.1427], ["O", 0.7078, 0.885, 0.2604], ["O", 0.0441, 0.2163, 0.5042], ["N", 0.4045, 0.1859, 0.9805], ["O", 0.9131, 0.1299, 0.2304], ["La", 0.8565, 0.6088, 0.6619], ["La", 0.175, 0.5444, 0.1823], ["O", 0.2369, 0.7503, 0.5675], ["La", 0.2281, 0.5608, 0.6488], ["O", 0.3916, 0.5518, 0.7949], ["O", 0.37, 0.1369, 0.4833], ["La", 0.3598, 0.3701, 0.88], ["Lu", 0.8418, 0.5733, 0.1996], ["O", 0.2241, 0.4342, 0.0081], ["O", 0.1554, 0.6198, 0.3585], ["O", 0.8606, 0.4189, 0.3064], ["O", 0.668, 0.236, 0.0147], ["La", 0.0205, 0.7736, 0.9527], ["Lu", 0.8962, 0.9354, 0.6225], ["N", 0.4866, 0.0615, 0.7275], ["O", 0.9273, 0.3259, 0.8747], ["La", 0.0268, 0.4199, 0.4406], ["La", 0.0519, 0.4735, 0.8978], ["Lu", 0.223, 0.8808, 0.1686], ["O", 0.7318, 0.5013, 0.069], ["O", 0.3656, 0.2556, 0.2461], ["Lu", 0.8632, 0.1917, 0.5396], ["O", 0.8647, 0.0269, 0.4551], ["La", 0.7025, 0.7446, 0.4274], ["La", 0.7262, 0.0841, 0.3052], ["O", 0.5165, 0.8307, 0.5363], ["La", 0.7869, 0.3271, 0.746], ["O", 0.218, 0.3929, 0.512], ["La", 0.0162, 0.1316, 0.8328], ["La", 0.3484, 0.6933, 0.3981], ["O", 0.0386, 0.8989, 0.2384], ["N", 0.3148, 0.9004, 0.3438], ["La", 0.1535, 0.8674, 0.7208], ["O", 0.6988, 0.5122, 0.8046], ["La", 0.3416, 0.7007, 0.9382], ["Lu", 0.371, 0.0807, 0.3026], ["La", 0.3134, 0.0196, 0.9091], ["La", 0.0594, 0.0483, 0.3863], ["La", 0.5506, 0.8748, 0.7412], ["O", 0.6835, 0.591, 0.3054], ["N", 0.5388, 0.0777, 0.2241], ["N", 0.8345, 0.1159, 0.7109], ["O", 0.5488, 0.3754, 0.5294], ["La", 0.9179, 0.3164, 0.1401], ["O", 0.5798, 0.3694, 0.2761], ["N", 0.8511, 0.382, 0.5698], ["La", 0.5485, 0.186, 0.5865], ["N", 0.0714, 0.9336, 0.5479], ["N", 0.9786, 0.9245, 0.7986], ["O", 0.5462, 0.7081, 0.0219], ["O", 0.0966, 0.3507, 0.2444], ["La", 0.0434, 0.7488, 0.4471], ["O", 0.0503, 0.1953, 0.0259], ["O", 0.1981, 0.0727, 0.2064], ["O", 0.3578, 0.8462, 0.8067], ["O", 0.9247, 0.6183, 0.8521], ["Lu", 0.0235, 0.0399, 0.1095], ["O", 0.6908, 0.5818, 0.541], ["O", 0.3679, 0.8885, 0.0581], ["Lu", 0.7994, 0.9641, 0.8698], ["O", 0.7032, 0.2104, 0.4552], ["O", 0.1856, 0.7197, 0.0814], ["O", 0.8576, 0.7162, 0.0766], ["O", 0.574, 0.3063, 0.7856], ["O", 0.8609, 0.7728, 0.5483]]}, "structure_after_r2scan": {"lattice_angstrom": [[11.446, 0.121, 0.036], [0.121, 12.302, -0.635], [0.036, -0.635, 11.741]], "sites_fractional": [["Lu", 0.8676, 0.8533, 0.2205], ["La", 0.5553, 0.5374, 0.1661], ["O", 0.8954, 0.7206, 0.3222], ["N", 0.7326, 0.7736, 0.8149], ["La", 0.5403, 0.5184, 0.6595], ["O", 0.134, 0.9269, 0.9648], ["O", 0.3861, 0.5674, 0.5446], ["O", 0.1451, 0.3215, 0.7918], ["O", 0.8608, 0.9508, 0.0673], ["Lu", 0.5628, 0.1443, 0.8802], ["O", 0.1952, 0.0507, 0.765], ["N", 0.3967, 0.5546, 0.2868], ["O", 0.0231, 0.5647, 0.0903], ["La", 0.5739, 0.9009, 0.0991], ["La", 0.3151, 0.9524, 0.5702], ["La", 0.721, 0.6443, 0.9443], ["O", 0.6233, 0.9864, 0.9197], ["Lu", 0.7085, 0.4432, 0.4052], ["O", 0.5113, 0.4401, 0.9895], ["O", 0.0195, 0.6096, 0.5785], ["La", 0.1567, 0.2332, 0.6002], ["La", 0.2012, 0.2564, 0.1463], ["La", 0.3676, 0.4078, 0.399], ["Lu", 0.6762, 0.3801, 0.9233], ["O", 0.1677, 0.7055, 0.8334], ["Lu", 0.5217, 0.2275, 0.1495], ["O", 0.6862, 0.8705, 0.2713], ["O", 0.0713, 0.2159, 0.4098], ["N", 0.406, 0.1929, 0.9842], ["O", 0.8075, 0.1821, 0.2844], ["La", 0.8432, 0.6383, 0.6784], ["La", 0.2095, 0.5544, 0.1864], ["O", 0.2276, 0.765, 0.5876], ["La", 0.2165, 0.5862, 0.6617], ["O", 0.3739, 0.5368, 0.7934], ["O", 0.3461, 0.1291, 0.4931], ["La", 0.3499, 0.3633, 0.892], ["Lu", 0.8628, 0.5804, 0.1962], ["O", 0.2115, 0.4047, 0.0277], ["O", 0.1576, 0.6263, 0.3701], ["O", 0.8866, 0.432, 0.2768], ["O", 0.6675, 0.2353, 0.0169], ["La", 0.0379, 0.7228, 0.9914], ["Lu", 0.903, 0.9964, 0.5957], ["N", 0.4822, 0.0566, 0.7208], ["O", 0.8659, 0.3128, 0.8717], ["La", 0.0383, 0.4495, 0.4263], ["La", 0.0155, 0.4372, 0.9234], ["Lu", 0.2433, 0.8747, 0.1684], ["O", 0.7676, 0.4788, 0.0584], ["O", 0.3684, 0.2463, 0.2597], ["Lu", 0.8928, 0.2108, 0.4482], ["O", 0.8885, 0.9887, 0.3914], ["La", 0.7019, 0.7469, 0.432], ["La", 0.6889, 0.0535, 0.3503], ["O", 0.5143, 0.8242, 0.5264], ["La", 0.7921, 0.3119, 0.6776], ["O", 0.2025, 0.4035, 0.5441], ["La", 0.0098, 0.1581, 0.8309], ["La", 0.3602, 0.7065, 0.4245], ["O", 0.0521, 0.8895, 0.1995], ["N", 0.2933, 0.91, 0.3498], ["La", 0.1111, 0.8765, 0.7534], ["O", 0.7065, 0.495, 0.7864], ["La", 0.3631, 0.7088, 0.9272], ["Lu", 0.363, 0.0793, 0.3077], ["La", 0.3263, 0.0153, 0.9104], ["La", 0.0916, 0.0183, 0.3732], ["La", 0.5651, 0.8755, 0.7221], ["O", 0.6976, 0.5886, 0.3029], ["N", 0.5331, 0.0691, 0.2239], ["N", 0.9525, 0.1791, 0.6335], ["O", 0.56, 0.3749, 0.5192], ["La", 0.8268, 0.2884, 0.1427], ["O", 0.6145, 0.3624, 0.2489], ["N", 0.8536, 0.378, 0.5094], ["La", 0.5239, 0.1874, 0.5985], ["N", 0.0865, 0.9535, 0.5519], ["N", 0.927, 0.9831, 0.7838], ["O", 0.5451, 0.703, 0.0404], ["O", 0.1809, 0.3979, 0.2834], ["La", 0.0405, 0.7582, 0.4657], ["O", 0.0143, 0.19, 0.0552], ["O", 0.2047, 0.0617, 0.1847], ["O", 0.3887, 0.8436, 0.8025], ["O", 0.942, 0.5929, 0.8569], ["Lu", 0.0313, 0.0193, 0.083], ["O", 0.6885, 0.591, 0.5438], ["O", 0.382, 0.893, 0.0522], ["Lu", 0.7984, 0.926, 0.8959], ["O", 0.7171, 0.1431, 0.5387], ["O", 0.2261, 0.713, 0.0813], ["O", 0.8416, 0.7222, 0.0877], ["O", 0.5867, 0.2821, 0.776], ["O", 0.846, 0.8092, 0.5655]]}, "run_times": ["r²SCAN and HSE06 on the channel's crystal in our DFT code (8 atoms): 8 s on 16 vCPUs (Intel Xeon).", "melt, quench and vibrations of the glass with PET-MAD, 6 runs (95 atoms): 1,279 to 1,989 s each on 4 vCPUs (AMD EPYC).", "r²SCAN relaxation of the glass in our DFT code, 6 runs (95 atoms): 435 to 1,860 s each on 16 vCPUs (Intel Xeon).", "levels of the glass in our DFT code, once with HSE06 and twice with dielectric-dependent PBE0, 6 runs (95 atoms): 845 to 1,136 s each on 16 vCPUs (Intel Xeon).", "melt and quench of the insulator on the channel with PET-MAD, 10 runs (264 atoms): 1,135 to 1,459 s each on 16 vCPUs (AMD EPYC).", "r²SCAN relaxation of the stack in our DFT code, 10 runs (360 atoms): 376 to 1,543 s each on 16 vCPUs (Intel Xeon)."]}